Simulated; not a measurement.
{"step": "cyclo[CH(CH2CH3)CH2CH2CH2CH2]* → cyclo[C(CH2CH3)CH2CH2CH2CH2]* + H*", "face": "CsCl-type RuSi(110)", "about": "Part of a network of reactions for the thermal atomic layer deposition of RuSi on itself. The slab was cut from the crystal at rev-vdW-DF2's lattice (a = 2.931 Å), and is 6.3 Å thick, with its lowest 50% of atoms held and Ru and Si outermost. In rev-vdW-DF2 it had the lowest surface energy of 8 endings of 5 low-index faces that aren't polar, each in its smallest cell, at chemical potentials midway between those of the film's equilibria with its two neighbouring solids. In rev-vdW-DF2's tests of this slab with Cl, CO and an adatom, a finer k-mesh than the energies' moved an energy of adsorption by up to 0.03 eV (1.5%), a wider cell (where the site was the same) by 0.02 eV (1.1%), and more held layers by 0.04 eV (2.2%), where the percentages are of those energies' mean size. The film is taken to be this form of the crystal, though it may grow in another, or be amorphous.", "method": "Plane-wave PAW DFT in our DFT code. rev-vdW-DF2 made the structures and vibrations, from starts that learned potentials proposed, and r²SCAN+rVV10, optB88-vdW and RPBE are single points on those structures. optB88-vdW is close kin to rev-vdW-DF2, so their agreement shows little, and RPBE has no dispersion, so it binds large fragments too weakly. A star marks what is adsorbed. Each fragment is alone in its cell on a clean face, where a film that grows is crowded and rough. Energies are electronic, with no zero-point energy unless they say so. The slab is Ru32Si32, with its lowest 32 atoms held, in a cell of 0.97 nm² by 25 Å, with a dipole correction. Its k-mesh is 2×2 shifted for structures and 3×3 for energies, which are extrapolated from a Gaussian smearing of 0.2 eV. Each energy had a search for lower electronic states. rev-vdW-DF2's also tested for a magnet, and the other methods have spin only where it found one. Wavenumbers are with the slab held still, so by the reduced mass the stretch of a bond to one of its atoms is too low, by up to about half where that atom is much the lighter. Reactants and products are each at their lowest found, and apart, from runs that aren't among those timed here. Free molecules and solids were relaxed in rev-vdW-DF2 too, in cells and meshes of their own, and each method has one cutoff for them and the slab. Atoms count as bonded within 1.22 times the sum of their covalent radii plus 0.1 Å, and hollows of different stacking aren't told apart.", "search": "The learned potential PET-MAD began 18 scans and 40 guesses with the bonds half made, and refined the lowest, which it also tried at 24 other places. Another learned potential climbed from 32 copies of the lowest tops. DFT tried 4 of the lowest paths, and a lower one may exist. Moves between sites and conformers are taken to be faster than the step. One calculator jumped between all these structures, which is the likely cause of any warning on its trajectory's energy.", "known_errors": ["Against 15 barriers of small molecules on Ru, Rh, Ir and NiAl, derived from measurements (three are those of functionals that match molecular beams, one of them RPBE), the mean absolute error was 0.41 eV (46% of the mean size) in rev-vdW-DF2, 0.50 (55%) in r²SCAN+rVV10, 0.35 (39%) in optB88-vdW and 0.16 (18%) in RPBE. On average rev-vdW-DF2 put the 7 from the gas 0.56 eV (77%) too low, the 5 splittings on the surface 0.29 eV (31%) too low and the 3 recombinations 0.28 eV (22%) too high. In rev-vdW-DF2, 29 differences between them of over 0.2 eV (0.87 on average) were 58% off, and 86% had the right sign. So rev-vdW-DF2 missed our pass mark (0.2 eV and 25%, with differences under 50% off and 85% right in sign). RPBE met it. Trends between faces are barely tested. No measured case had a halogen, a precursor or a large ligand, or was on Mo or a silicide.", "A random 162 steps were searched again on PET-MAD alone, about three times as hard and from another seed. In rev-vdW-DF2 its top was over 0.1 eV lower (about 14% of a typical barrier) in 24, and that much higher in 11. Only 10 of the lower ones were converged saddles that lead to the products, and those were at most 0.5 eV lower.", "As a test of the program alone, VASP made r²SCAN+rVV10 single points on the same structures for 1099 steps of smaller fragments without spin. Its barriers differed from our DFT code's by a mean 0.004 eV (0.6% of their mean size), and by at most 0.03."], "outcome": "The top is a saddle that was converged on DFT's forces, with a negative curvature along its mode. DFT relaxations from its two sides gave the structures before and after it. Those could stop at 0.05 eV/Å, so either may be a shelf and no true minimum.", "top_above_the_reactants_eV": {"rev-vdW-DF2": 1.39, "r²SCAN+rVV10": 1.44, "optB88-vdW": 1.5, "RPBE": 1.78, "range": "0.39 eV, 26% of their mean size (0.11 eV without RPBE)"}, "top_above_the_free_molecule_eV": {"rev-vdW-DF2": 0.63, "r²SCAN+rVV10": 0.56, "optB88-vdW": 0.66, "RPBE": 2.23, "range": "1.67 eV, 164% of their mean size (0.10 eV without RPBE)", "signs": "agree"}, "reaction_energy_eV": {"rev-vdW-DF2": 0.73, "r²SCAN+rVV10": 0.8, "optB88-vdW": 0.69, "RPBE": 1.02, "range": "0.33 eV, 41% of their mean size (0.11 eV without RPBE)", "signs": "agree"}, "rates": {"about": "By transition-state theory, at kT/h over the highest in free energy of the top and the two sides, with no tunnelling, diffusion or count of equivalent paths. Where two fragments meet, a constant is per site, and is to be multiplied by both coverages. The adsorbate's atoms vibrate harmonically on a rigid slab, with imaginary modes and those under 50 cm⁻¹ raised to that, which understates the entropy of what is loosely bound.", "°C": [200, 300, 400], "forward": {"rev-vdW-DF2_zero_point_change_to_the_top_eV": -0.15, "rev-vdW-DF2_prefactor_over_the_top_at_300_°C_per_s": "9.2e+11", "log10_rate_constant_per_s": {"rev-vdW-DF2": [-1.3, 1.1, 2.7], "r²SCAN+rVV10": [-1.9, 0.6, 2.3], "optB88-vdW": [-2.5, 0.1, 1.9], "RPBE": [-5.5, -2.4, -0.2], "range": [4.2, 3.5, 2.9], "range_without_RPBE": [1.2, 1.0, 0.8]}}, "backward": {"rev-vdW-DF2_zero_point_change_to_the_top_eV": 0.0, "rev-vdW-DF2_prefactor_over_the_top_at_300_°C_per_s": "2.8e+12", "log10_rate_constant_per_s": {"rev-vdW-DF2": [5.5, 6.7, 7.6], "r²SCAN+rVV10": [5.6, 6.8, 7.6], "optB88-vdW": [3.8, 5.3, 6.4], "RPBE": [4.4, 5.8, 6.8], "range": [1.8, 1.5, 1.2], "range_without_RPBE": [1.8, 1.5, 1.2]}}, "from_the_gas": {"about": "Of an ideal gas that is trapped at every collision, and then either leaves or takes this step, on 15 sites a nm².", "collisions_per_site_and_s_at_10_Pa": [8100.0, 7400.0, 6800.0], "log10_chance_per_collision": {"rev-vdW-DF2": [-10.6, -9.7, -8.9], "r²SCAN+rVV10": [-9.9, -9.0, -8.4], "optB88-vdW": [-10.9, -9.9, -9.1], "RPBE": [-27.7, -23.7, -20.9], "range": [17.8, 14.7, 12.5], "range_without_RPBE": [1.0, 0.9, 0.7]}}}, "in_rev-vdW-DF2": {"apart": {"cyclo[CH(CH2CH3)CH2CH2CH2CH2]*": "no bond to the slab", "cyclo[C(CH2CH3)CH2CH2CH2CH2]*": "C to 1 Si", "H*": "H to 1 Ru"}, "along_the_path": {"before": {"eV_against_the_top_on_the_structures_mesh": -1.37, "parting_C8–H9_Å": 1.14, "bonded": "no bond to the slab"}, "top": {"eV_against_the_top_on_the_structures_mesh": 0.0, "parting_C8–H9_Å": 1.85, "bonded": "C to 1 Ru; H to 1 Ru"}, "after": {"eV_against_the_top_on_the_structures_mesh": -0.07, "parting_C8–H9_Å": 2.4, "bonded": "C to 1 Ru; H to 2 Ru and 1 Si"}}, "at_the_top": {"bonds_to_the_slab_Å": {"C8–Ru(s)": [2.5], "H9–Ru(s)": [1.64]}, "own_bonds_Å": {"C1–C5": 1.52, "C5–C8": 1.53, "C8–C10": 1.55, "C10–C13": 1.55, "C13–C16": 1.54, "C8–C19": 1.54, "C16–C19": 1.52}, "bader_charge_e": -0.23, "bader_charges_e": {"C1": 0.01, "C5": 0.05, "C8": -0.11, "C10": 0.02, "C13": 0.03, "C16": 0.03, "C19": 0.04}, "work_function_eV": {"clean": 5.14, "with_it": 4.17}, "d_band_centre_of_the_bonded_atoms_when_clean_eV": -1.33, "largest_move_of_a_slab_atom_Å": 0.24, "wavenumbers_cm-1": "423i 57 67 80 143 150 172 179 210 252 290 326 410 427 462 551 605 714 739 773 818 878 900 923 943 989 1004 1018 1032 1084 1105 1121 1166 1175 1204 1232 1253 1260 1282 1300 1307 1335 1370 1370 1407 1415 1421 1429 1446 1874 2599 2709 2846 2860 2882 2924 2925 2947 2957 2964 2974 2991 3015", "structure_Å": "C1 0.00 0.00 3.03; H2 0.24 0.33 1.99; H3 0.80 -0.70 3.33; H4 0.08 0.91 3.64; C5 -1.39 -0.61 3.13; H6 -1.63 -0.68 4.22; H7 -2.14 0.09 2.72; C8 -1.61 -2.02 2.59; H9 -0.35 -1.95 1.24; C10 -0.68 -3.06 3.25; H11 -0.47 -2.70 4.27; H12 0.30 -3.19 2.76; C13 -1.46 -4.40 3.33; H14 -1.38 -4.84 4.33; H15 -1.05 -5.15 2.63; C16 -2.92 -4.06 2.98; H17 -3.17 -4.43 1.94; H18 -3.67 -4.55 3.62; C19 -2.99 -2.54 3.02; H20 -3.10 -2.24 4.09; H21 -3.86 -2.10 2.50; Ru(s) -1.52 -2.01 0.09"}}, "notes": ["In RPBE the reactant lies above the free molecule at this structure, so that method's rates here mean little.", "No barrier was sought between the gas and its adsorbed state."], "run_times": ["a search for a fragment's poses with the learned potential PET-MAD (85 atoms): 256 s on 16 vCPUs (AMD EPYC).", "a search for a step's saddles with the learned potential PET-MAD (85 atoms): 824 s on 16 vCPUs (AMD EPYC).", "rev-vdW-DF2 search for a saddle and its ends in our DFT code, with the learned potential PET-MAD choosing the steps, 2 runs (85 atoms): 292 to 603 s each on 16 vCPUs (AMD EPYC).", "rev-vdW-DF2 relaxation of a slab in our DFT code (64 atoms): 22 s on 16 vCPUs (AMD EPYC).", "rev-vdW-DF2 single point on a slab in our DFT code, with a search for lower electronic states, 3 runs (64 to 85 atoms): 13 to 164 s each on 16 vCPUs (AMD EPYC).", "r²SCAN+rVV10 single point on a slab in our DFT code, with a search for lower electronic states, 2 runs (64 to 85 atoms): 71 to 79 s each on 16 vCPUs (AMD EPYC).", "optB88-vdW single point on a slab in our DFT code, with a search for lower electronic states, 2 runs (64 to 85 atoms): 22 to 34 s each on 16 vCPUs (AMD EPYC).", "RPBE single point on a slab in our DFT code, with a search for lower electronic states, 2 runs (64 to 85 atoms): 19 to 23 s each on 16 vCPUs (AMD EPYC).", "searches for saddles and their ends with a learned potential, and not DFT (85 atoms): 15 s on one shared H100.", "rev-vdW-DF2 force constants of an adsorbate by finite differences in our DFT code, 4 runs (85 atoms): 241 to 329 s each on 16 vCPUs (AMD EPYC)."]}